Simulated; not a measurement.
{"formula": "SrCuZnF6", "space_group": "C2", "property": "electric field gradients and quadrupole couplings", "method": {"name": "r²SCAN+U (U = 3 eV on Cu)", "program": "dft", "known_error": "In our tests on 74 crystals, none a known magnet or with a U, 83 quadrupole couplings lay typically 10% from the measured ones, but small ones can be far off, and in four salts with nearly degenerate d orbitals Fe's Mössbauer splittings were mostly 1.6 to 3 times too large."}, "notes": ["The gradients are for atoms at rest. Vzz is the tensor's principal value of largest size. A coupling is the size of eQVzz/h, for the isotope's tabulated quadrupole moment Q (Stone, IAEA, INDC(NDS)-0833, 2021). A site's number counts its element's sites in the structure's order.", "The gradients are those of the magnetic state, whose order, uneven filling of the orbitals or slight distortion can give a site a gradient or an asymmetry that the structure's symmetry forbids. Where it makes a site's atoms differ, the largest is given. An NQR line leaves out the hyperfine field of that order, which would split it.", "The remaining notes are on the crystal's structure and ground state.", "In our tests on five chlorides and bromides, the gap in r²SCAN with a U was up to 1.5 eV too narrow. We have tested no fluoride, whose gap may be several eV too narrow.", "r²SCAN+U can choose the wrong magnetic order, or give one to a crystal that really has none.", "With a U, an order of the d orbitals can distort a crystal far more than it really does."], "caution": "Some of these results are doubtful; see the notes after them.", "structure": {"cell": {"a": 5.2, "b": 9.335, "c": 5.226, "beta": 91.45}, "sites": [["Sr", "2a", 0, 0, 0], ["Cu", "2b", 0, 0.3339, 0.5], ["Zn", "2b", 0, 0.6641, 0.5], ["F", "4c", 0.1378, 0.5054, 0.2837], ["F", "4c", 0.1861, 0.1854, 0.2739], ["F", "4c", 0.1916, 0.8229, 0.2988]], "relaxed_in": "r²SCAN+U (U = 3 eV on Cu)", "starting_structure": "a calculated one from the Alexandria database"}, "values": {"sites": {"Sr": {"Vzz_1e21_V_per_m2": -2.9, "asymmetry": 0.17, "isotope": "87Sr", "quadrupole_coupling_size_MHz": 21.4, "highest_NQR_line_MHz": 3.56}, "Cu": {"Vzz_1e21_V_per_m2": 29.5, "asymmetry": 0.0, "Vzz_axis": "towards a neighbouring F", "isotope": "63Cu", "quadrupole_coupling_size_MHz": 157, "highest_NQR_line_MHz": 78.6}, "Zn": {"Vzz_1e21_V_per_m2": -1.66, "asymmetry": 0.74, "isotope": "67Zn", "quadrupole_coupling_size_MHz": 4.9, "highest_NQR_line_MHz": 1.35}, "F1": {"Vzz_1e21_V_per_m2": -5.25, "asymmetry": 0.4}, "F2": {"Vzz_1e21_V_per_m2": -5.14, "asymmetry": 0.35}, "F3": {"Vzz_1e21_V_per_m2": -7.01, "asymmetry": 0.92}}}, "ground_state": {"method": "r²SCAN+U", "program": "dft", "energy_above_hull_meV_per_atom": 33, "magnetic_order": "ferromagnetic", "kind_of_order_is_decided_in_this_method": false}, "notes_on_the_results": {"notes": ["By Löwdin's projections, Cu's d orbitals hold 9.14 electrons, and dxy + dx²−y² − (dxz + dyz)/2 − dz² is +0.82, with z along the axis of Vzz. These counts move charge from anions to cations, so they compare only between sites with like neighbours, and to about 0.03 electron. A positive imbalance makes Vzz more positive, but uneven p orbitals, which aren't counted, often outweigh it.", "Where the asymmetry is near 1, Vzz's sign and axis say little.", "The remaining notes are on the crystal's structure and ground state.", "The crystal's relaxation began in space group P312 with 9 atoms in the primitive cell, and didn't keep that symmetry.", "The magnetic order is undecided, since the lowest states are too close to rank with confidence.", "The gap depends on the order: in r²SCAN+U and on the same k-points, another state, with opposed spins and no net moment, has a gap that is 0.05 eV wider.", "The electrons with a U may settle in several states, and this is the lowest that a search found in this cell."]}, "run_times": {"this_property": ["r²SCAN+U single point with electric field gradients (9 atoms, 288 k-points, spin-polarised): 38 s on 16 vCPUs (AMD EPYC).", "r²SCAN+U single point (9 atoms, 288 k-points, spin-polarised): 33 s on 16 vCPUs (AMD EPYC).", "Together these used 19 vCPU-minutes."]}}